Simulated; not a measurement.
{"formula": "SrMoO3", "space_group": "P4/mmm", "property": "magnetic ground state among collinear orders", "method": {"name": "r²SCAN+U (U = 2.7 eV on Mo)", "program": "dft", "known_error": "On oxides and halides with a U in our tests, it told rightly whether a magnet has a net moment or is an antiferromagnet in 158 of 184, missed measured ordered moments by 0.3 μB on average, and gave an order to 10 of 11 that really have none."}, "notes": ["The moments are spins alone, and a site's is that within a sphere whose radius is about 0.4 of its atom's shortest bond. That holds only a third to three quarters of a 4d or 5d ion's spin.", "A label such as O1 counts that element's sites, in the structure's order.", "With a U, an order of the d orbitals can distort a crystal far more than it really does."], "caution": "Some of these results are doubtful; see the notes after them.", "values": {"magnetic_order": "antiferromagnetic", "kind_of_order_is_decided_in_this_method": true, "net_moment_μB_per_formula_unit": 0.0, "site_moments_μB": {"Mo": [1.0, -1.0], "O1": [0.09, -0.09]}, "list_of_orders": [{"order": "spins opposed in 1/3 of the Mo–Mo pairs at 4.02 Å and 2/3 at 5.68 Å", "energy_meV_per_magnetic_atom": -81}, {"order": "the ground state's order (spins opposed in 2/3 of the Mo–Mo pairs at 4.02 Å and 2/3 at 5.68 Å)", "energy_meV_per_magnetic_atom": -81}, {"order": "spins opposed in half of the Mo–Mo pairs at 4.02 Å and 2/3 at 5.68 Å", "energy_meV_per_magnetic_atom": -68}, {"order": "spins opposed in 1/3 of the Mo–Mo pairs at 4.02 Å and half at 5.68 Å", "energy_meV_per_magnetic_atom": -28}, {"order": "parallel spins", "energy_meV_per_magnetic_atom": 0}, {"order": "spins opposed in all of the Mo–Mo pairs at 4.02 Å and none at 5.68 Å", "energy_meV_per_magnetic_atom": 63}]}, "structure": {"cell": {"a": 4.063, "c": 3.905}, "sites": [["Sr", "1a", 0, 0, 0], ["Mo", "1d", 0.5, 0.5, 0.5], ["O", "1c", 0.5, 0.5, 0], ["O", "2e", 0, 0.5, 0.5]], "relaxed_in": "r²SCAN+U (U = 2.7 eV on Mo)", "starting_structure": "a calculated one from the Materials Project"}, "ground_state": {"method": "r²SCAN+U", "program": "dft", "energy_above_hull_meV_per_atom": 30}, "notes_on_the_results": {"notes": ["By their coarse meshes of k-points, the list's energies can be several meV off.", "The crystal's relaxation began in space group Pm-3m with 5 atoms in the primitive cell, and didn't keep that symmetry.", "The crystal lies 30 meV per atom above another structure of this formula, one from the Materials Project in space group P-1.", "Spins are parallel out to 3.91 Å, and opposed in all of the Mo–Mo pairs at 4.06 Å and in all at 5.64 Å. The spins form alternating (110) layers, 2.9 Å apart. The pairs that O bridges at over 140° are Mo–O–Mo at 3.91 Å (180°), all parallel; and Mo–O–Mo at 4.06 Å (180°), all opposed.", "This is the lowest state found from 17 collinear starts. The list's distances and energies, per Mo, are from rougher runs with fewer k-points, on the structure to which parallel spins first relaxed. With the two compared states relaxed and with the full k-points, this state lies 136 meV per Mo below parallel spins. The list leaves out further states, from +53 up.", "Parallel spins gain 9.5 meV per Mo on leaving the crystal's symmetry, under which the electrons share a degenerate level's orbitals equally. That comes from filling some of those orbitals rather than others, together with the distortion, and mostly from the filling if the atoms hardly move. The comparison of the orders allows for it.", "The electrons with a U may settle in several states, and this is the lowest that a search found in this cell. The orbitals with a U have less symmetry than the starting structure, and the atoms were free to follow.", "The crystal comes out as a metal with its U, which suits insulators: a U favours moments, and an order of charges or orbitals that would open a gap can be missed."]}}